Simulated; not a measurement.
{"formula": "Hf2MoRu5B2", "space_group": "P4/mbm", "property": "orbital make-up of the electronic states", "method": {"name": "r²SCAN, with Löwdin's projections of the states", "program": "our DFT code", "known_error": "In our tests on 61 crystals, our DFT code and VASP agreed within 0.05 eV on a centre and 1 point on a share nine times in ten, but another choice of orbitals often changes a share by 10 to 60% of itself, and typically moves a centre by 0.1 eV, or by 0.3 for an early metal's d and 0.7 for a metal's p."}, "notes": ["Our DFT code projects the states on free atoms' orbitals, made orthogonal by Löwdin's method, and our own script averages over energy, so counts and shares are approximate.", "A shell's centre is the mean energy of the middle 80% of its filled states, over all its element's atoms, and its marks are the means around their 10% and 90% points. Its count includes its share of the bonds, so a formally empty shell has one too.", "Energies are from the Fermi level, and states are counted down to −12 eV, or −17 for Hf 5d, Mo 4d and B 2p. A shell may have gaps between its marks, so its centre is a mean and needn't be a level. Weight in a distant band can pull a mark far out, and the centre too.", "Densities of states are of both spins, and are converged to about 5%, except beside narrow peaks and in dips. Those at the Fermi level are averaged over about 0.1 eV, so beside a steep edge they take in its tail.", "The rest of the states lies in shells that aren't named, such as most elements' outer s, or in no orbital, as between the atoms. Most metals' empty p shells aren't projected on, so their neighbours' counts and shares take in part of that weight.", "These states are calculated without spin–orbit coupling, which would split Hf 5d."], "structure": {"cell": {"a": 9.38, "c": 3.061}, "sites": [["Hf", "4g", 0.176, 0.676, 0], ["Mo", "2a", 0, 0, 0], ["Ru", "2c", 0, 0.5, 0.5], ["Ru", "8j", 0.0708, 0.2162, 0.5], ["B", "4g", 0.3787, 0.8787, 0]], "relaxed_in": "r²SCAN", "starting_structure": "a calculated one from the Alexandria database"}, "values": {"filled_shells": {"Hf 5d": {"electrons_per_atom": 2.8, "centre_eV": -3.07, "lower_mark_eV": -6.0, "upper_mark_eV": -1.0}, "Mo 4d": {"electrons_per_atom": 5.0, "centre_eV": -3.53, "lower_mark_eV": -5.4, "upper_mark_eV": -1.3}, "Ru 4d": {"electrons_per_atom": 7.2, "centre_eV": -3.17, "lower_mark_eV": -5.7, "upper_mark_eV": -1.1}, "B 2p": {"electrons_per_atom": 2.5, "centre_eV": -4.5, "lower_mark_eV": -6.4, "upper_mark_eV": -1.5}}, "states_at_the_fermi_level_per_eV_per_atom": 0.22, "mean_states_per_eV_per_atom_in_ranges_from_the_fermi_level": {"−1.5 to 0 eV": 0.6, "−0.3 to 0 eV": 0.18, "0 to 0.3 eV": 0.32, "0 to 1.5 eV": 0.7}, "shares_at_the_fermi_level_percent": {"Ru 4d": 41, "Mo 4d": 30, "Hf 5d": 14, "B 2p": 4, "the rest": 11}, "states_at_the_fermi_level_per_eV_per_atom_of_its_element": {"Hf 5d": 0.15, "Mo 4d": 0.65, "Ru 4d": 0.18, "B 2p": 0.045}}, "ground_state": {"method": "r²SCAN", "program": "our DFT code", "energy_above_hull_meV_per_atom": 0, "magnetic_order": "none"}, "notes_on_the_results": {"notes": ["Within 1.5 eV of the Fermi level the density of states, per eV and atom and averaged over about 0.1 eV, is highest (1.13) at +1.10 eV. Within 1.5 eV of the Fermi level it is lowest (0.18) at −0.15 eV."]}, "run_times": {"this_property": ["Our DFT code, r²SCAN single point with density of states (20 atoms, 192 k-points, 1,029-point k-mesh for the density of states): 80 s on 16 vCPUs (Intel Xeon)."]}}